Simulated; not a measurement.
{"formula": "Nb2VMo2", "space_group": "R-3m", "property": "orbital make-up of the electronic states", "method": {"name": "r²SCAN, with Löwdin's projections of the states", "program": "our DFT code", "known_error": "In our tests on 61 crystals, our DFT code and VASP agreed within 0.05 eV on a centre and 1 point on a share nine times in ten, but another choice of orbitals often changes a share by 10 to 60% of itself, and typically moves a centre by 0.1 eV, or by 0.3 for an early metal's d and 0.7 for a metal's p."}, "notes": ["Our DFT code projects the states on free atoms' orbitals, made orthogonal by Löwdin's method, and our own script averages over energy, so counts and shares are approximate.", "A shell's centre is the mean energy of the middle 80% of its filled states, over all its element's atoms, and its marks are the means around their 10% and 90% points. Its count includes its share of the bonds, so a formally empty shell has one too.", "Energies are from the Fermi level, and states are counted down to −17 eV. A shell may have gaps between its marks, so its centre is a mean and needn't be a level. Weight in a distant band can pull a mark far out, and the centre too.", "Densities of states are of both spins, and are converged to about 5%, except beside narrow peaks and in dips. Those at the Fermi level are averaged over about 0.1 eV, so beside a steep edge they take in its tail.", "The rest of the states lies in shells that aren't named, such as most elements' outer s, or in no orbital, as between the atoms. Most metals' empty p shells aren't projected on, so their neighbours' counts and shares take in part of that weight."], "structure": {"cell": {"a": 4.442, "c": 14.04}, "sites": [["Nb", "6c", 0, 0, 0.2043], ["V", "3a", 0, 0, 0], ["Mo", "6c", 0, 0, 0.3999]], "relaxed_in": "r²SCAN", "starting_structure": "a calculated one from the Alexandria database"}, "values": {"filled_shells": {"Nb 4d": {"electrons_per_atom": 4.3, "centre_eV": -2.08, "lower_mark_eV": -3.8, "upper_mark_eV": -0.5}, "V 3d": {"electrons_per_atom": 3.8, "centre_eV": -1.53, "lower_mark_eV": -3.3, "upper_mark_eV": -0.4}, "Mo 4d": {"electrons_per_atom": 5.3, "centre_eV": -2.07, "lower_mark_eV": -3.7, "upper_mark_eV": -0.6}}, "states_at_the_fermi_level_per_eV_per_atom": 0.71, "mean_states_per_eV_per_atom_in_ranges_from_the_fermi_level": {"−1.5 to 0 eV": 1.26, "−0.3 to 0 eV": 0.79, "0 to 0.3 eV": 0.66, "0 to 1.5 eV": 0.64}, "shares_at_the_fermi_level_percent": {"Nb 4d": 33, "V 3d": 28, "Mo 4d": 20, "the rest": 19}, "states_at_the_fermi_level_per_eV_per_atom_of_its_element": {"Nb 4d": 0.58, "V 3d": 1.0, "Mo 4d": 0.35}}, "ground_state": {"method": "r²SCAN", "program": "our DFT code", "energy_above_hull_meV_per_atom": 46, "magnetic_order": "none"}, "notes_on_the_results": {"notes": ["Within 1.5 eV of the Fermi level the density of states, per eV and atom and averaged over about 0.1 eV, is highest (1.77) at −0.80 eV. It stays above half of that from −2.33 to −0.23 eV, which reaches beyond those 1.5 eV. Within 1.5 eV of the Fermi level it is lowest (0.51) at +0.60 eV."]}, "run_times": {"this_property": ["Our DFT code, r²SCAN single point with density of states (5 atoms, 10×10×10 k-mesh, 18×18×18 k-mesh for the density of states): 16 s on 16 vCPUs (AMD EPYC)."]}}